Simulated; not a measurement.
{"material": "amorphous SiO₂/largely crystalline HfO₂ with an oxide layer of 50% Al and 50% Ce, at 10.9×10¹⁴ cations/cm²", "family": "thinner and thicker dipole layers between amorphous silica and largely crystalline hafnia", "design": {"dopant": "Al", "codopant": "Ce", "share": 50, "cations": 12}, "added_cations_1e14_per_cm2": {"Al": 5.44, "Ce": 5.44}, "method": "Learned potentials made this structure. NEP89 quenched the two films, and PET-MAD relaxed them, and then, with every mass set to 25 u, melted the middle of the stack at 5000 K, held it at 3200 K for 4.5 ps, cooled it to 1400 K in 9 ps and then to 100 K, and relaxed it. r²SCAN at 500 eV (PAW, Γ point, dipole correction) then relaxed it for up to 12 steps, towards 0.12 eV/Å. Atoms tagged 0 stayed where the potentials put them, and those tagged 2 moved as one body. The undoped stacks' and crystalline oxides' values were calculated beforehand in the DFT code, with the same PAW files. A threshold shift is the vacuum step of a blank, which is the same stack with a layer of HfO₂, less this stack's. The blank's layer has as many cations as this one. What HSE06 adds to the blank is taken from a blank with eight. No cell was tested for whether bonds still join the silica to the hafnia.", "check_against_measurements": "At this dose the method failed its check. With La, Al and Y, mean shifts from the blank were 0.37 V off, where predicting no shift gives 0.29, though the three came out in the measured order. From the stack with no layer, which wasn't the check's zero, they were 0.20 V off. The measured values were interpolated or scaled from other doses, and the other elements and quantities are unchecked at this one. Measured with Al alone, in other stacks: +40 mV for each 10¹⁴/cm² (Suarez-Segovia et al., IEEE Electron Device Letters), and +0.12 V for 0.56 nm of its oxide (Zheng et al., IEEE Transactions on Electron Devices, 2022). No measured shift was compared for Ce.", "limits": "There is no silicon channel, gate metal or fixed charge, and the layer was put at the interface by hand. The potentials have no explicit long-range electrostatics. PET-MAD's energies favour large dipoles more than r²SCAN's do, so it probably exaggerates differences between layers. The slab's free faces can set its gap. The melt's height is fixed by an assumed volume for each oxide, which the added thickness mostly repeats.", "note": "This is one small glass. Its step scatters from glass to glass by 0.6 to 1.2 V, depending on the layer, so only the mean of many is a prediction. A state's shares are as the DFT code divides it among the atoms, and another division would give other shares.", "zero_of_the_shifts": "The blank only adds HfO₂ to HfO₂, which should shift nothing, yet its vacuum step lies 0.41 ± 0.05 V from that of the stack with no layer, for an unknown cause. So the zero of these shifts is unsure by about that much, and those from the blank were mostly more negative than the measured ones.", "threshold_shift_of_all_cells_V": {"mean": -0.475, "standard_error": 0.065, "cells": 122, "mean_from_the_stack_with_no_layer": -0.058}, "r2SCAN": {"vacuum_step_hafnia_less_silica_eV": -0.063, "slab_gap_eV": 0.637, "highest_filled_state_shares": {"O": 0.95, "Si": 0.0, "Hf": 0.05, "Ce": 0.0, "Al": 0.0}, "lowest_empty_state_shares": {"O": 0.03, "Si": 0.0, "Hf": 0.0, "Ce": 0.97, "Al": 0.0}, "threshold_shift_V": -1.731, "largest_force_left_eV_per_angstrom": 0.088, "dopants": {"Al": {"effective_coordination_number": 4.27, "oxygen_bond_angstrom": 1.797, "share_of_its_oxygens_on_Si": 0.33, "share_of_its_oxygens_on_Hf": 0.43}, "Ce": {"effective_coordination_number": 4.48, "oxygen_bond_angstrom": 2.2, "share_of_its_oxygens_on_Si": 0.5, "share_of_its_oxygens_on_Hf": 0.14}}, "Si_O_Si_bridges": 40, "oxygens_on_one_Si": 16, "O_O_bonds": 0}, "structure_from_the_learned_potentials": {"cell_angstrom": [10.5, 10.5, 31.0], "elements": "O O O O O O O O O O Si O O Si O Si O Si Si Si O O Si O Si Si O O O O O O O O O Si Si Si Si O O O O Si Si Si Si O O O O O O Si O Si Si Si O Si Si O O O Si O O O O O O O O O Hf O O Hf O O O O Hf Hf O Hf Hf O O O O O O O Hf Hf Hf O O O Hf O O O O Hf O O O O O Hf Hf O O O O Hf O O O Hf Hf O O Hf Hf O O O Hf O Hf O O Hf Hf O Hf O Hf O O O Ce O O Al Ce O Al Al Ce Ce O O O Al Al O O O O Ce O Ce O Al O O O O O O O O O", "tags": "111111010110011001101100110001111110100000001100101011010100010101000000212212122222111121121111122112211112221212222211212122112222211111212211111111111111111111111111111111111", "positions_angstrom": [[3.792, 1.806, 13.572], [3.835, 6.521, 13.467], [9.63, 9.913, 11.106], [1.43, 0.394, 10.058], [6.43, 5.569, 13.696], [3.801, 2.743, 15.95], [4.453, 9.65, 7.054], [2.648, 8.563, 15.86], [8.537, 1.467, 6.605], [8.451, 7.379, 10.447], [3.279, 5.798, 12.149], [7.376, 3.233, 5.292], [0.946, 4.693, 7.294], [4.029, 2.666, 12.175], [5.891, 0.006, 10.841], [6.876, 3.673, 9.216], [5.668, 2.308, 6.817], [6.01, 9.183, 11.801], [1.603, 1.963, 10.505], [7.638, 4.477, 6.333], [7.509, 4.759, 10.251], [6.992, 2.112, 9.655], [7.037, 1.801, 6.077], [3.736, 7.984, 9.113], [2.785, 2.086, 14.851], [10.467, 10.29, 9.768], [4.227, 7.091, 6.706], [0.634, 2.072, 6.885], [2.06, 8.692, 7.187], [1.541, 7.729, 20.638], [5.602, 2.551, 12.048], [4.007, 5.941, 10.71], [9.78, 3.129, 14.854], [0.551, 2.182, 11.703], [1.704, 6.131, 11.891], [10.15, 5.696, 7.318], [8.937, 8.481, 11.546], [1.544, 3.213, 7.623], [5.978, 0.838, 9.464], [6.539, 0.26, 5.7], [0.088, 8.867, 9.02], [5.784, 6.479, 8.683], [7.687, 3.846, 7.831], [4.573, 2.698, 7.943], [0.083, 10.195, 18.772], [4.808, 7.042, 9.864], [0.469, 8.68, 7.438], [9.09, 5.178, 6.192], [5.606, 7.887, 10.961], [5.279, 3.87, 8.858], [6.502, 3.13, 14.66], [10.352, 9.984, 6.662], [3.564, 4.207, 12.499], [8.387, 9.157, 15.338], [9.738, 0.863, 8.792], [0.205, 6.227, 12.463], [5.798, 6.813, 7.075], [8.768, 5.8, 10.223], [4.536, 1.378, 8.899], [9.944, 0.983, 7.192], [3.575, 8.362, 7.524], [9.756, 8.279, 15.301], [6.461, 5.6, 6.246], [7.577, 9.001, 12.213], [6.073, 9.755, 6.917], [3.12, 2.099, 11.014], [9.519, 5.755, 8.811], [6.605, 8.215, 6.765], [3.15, 3.108, 7.282], [6.627, 10.364, 8.333], [1.504, 2.949, 9.211], [10.481, 7.232, 6.92], [4.643, 1.414, 23.89], [6.69, 8.316, 21.205], [1.14, 8.135, 25.28], [1.138, 9.389, 23.697], [3.286, 0.626, 17.582], [6.389, 5.551, 24.18], [10.497, 6.668, 18.232], [1.143, 6.664, 23.892], [6.389, 4.176, 25.65], [8.136, 9.391, 23.697], [9.89, 5.552, 24.18], [4.642, 2.884, 25.282], [9.93, 0.189, 22.081], [2.828, 1.65, 19.487], [7.89, 4.959, 17.721], [4.337, 7.721, 20.622], [8.14, 6.667, 23.89], [9.733, 8.065, 21.879], [1.374, 2.958, 18.71], [1.143, 4.138, 23.7], [7.824, 0.158, 19.948], [7.146, 3.136, 20.342], [4.723, 4.825, 18.092], [1.15, 3.891, 21.653], [0.968, 9.451, 21.559], [2.892, 1.736, 25.708], [2.89, 4.177, 25.658], [2.432, 2.499, 21.221], [8.244, 4.278, 21.52], [9.885, 1.738, 25.707], [2.892, 6.988, 25.708], [6.628, 5.442, 22.034], [9.952, 5.368, 22.06], [6.202, 6.542, 20.427], [0.985, 5.211, 20.058], [6.39, 9.428, 25.655], [8.14, 1.419, 23.881], [4.64, 6.666, 23.888], [1.352, 0.127, 19.799], [9.888, 0.301, 24.181], [2.92, 6.249, 20.335], [6.389, 6.985, 25.707], [9.89, 6.987, 25.706], [4.646, 9.39, 23.695], [4.637, 4.139, 23.699], [2.89, 0.302, 24.18], [5.379, 8.801, 17.008], [9.914, 3.023, 20.858], [1.139, 1.414, 23.897], [4.73, 9.484, 21.565], [4.642, 8.135, 25.28], [6.089, 1.018, 18.097], [2.89, 9.428, 25.649], [8.14, 2.885, 25.276], [6.366, 1.357, 20.064], [9.617, 4.024, 18.234], [8.14, 4.143, 23.694], [6.395, 1.734, 25.705], [8.139, 8.136, 25.281], [9.888, 4.179, 25.651], [6.392, 0.299, 24.179], [2.641, 5.334, 22.051], [2.849, 10.081, 22.073], [10.138, 6.834, 20.341], [8.297, 9.542, 21.497], [6.384, 0.242, 22.042], [1.14, 2.887, 25.284], [9.868, 9.044, 19.695], [2.891, 5.549, 24.185], [9.885, 9.429, 25.652], [0.822, 9.578, 17.444], [4.682, 5.208, 20.078], [10.078, 1.428, 13.51], [6.348, 3.823, 17.311], [8.294, 5.824, 20.028], [10.144, 2.598, 19.121], [4.836, 4.594, 14.632], [5.238, 9.557, 13.154], [6.465, 10.186, 17.042], [1.02, 4.756, 18.242], [0.766, 7.361, 16.408], [8.152, 4.442, 13.968], [1.081, 5.053, 16.456], [4.486, 0.49, 20.237], [8.11, 9.751, 16.811], [4.71, 1.704, 17.146], [2.264, 10.158, 16.549], [6.342, 6.172, 18.411], [2.763, 5.56, 18.375], [5.616, 0.649, 15.706], [1.893, 0.79, 15.205], [6.406, 1.181, 13.713], [9.665, 5.348, 11.525], [4.932, 8.097, 15.194], [7.065, 8.314, 14.892], [0.613, 4.26, 15.022], [9.816, 1.052, 18.458], [4.262, 2.832, 18.584], [8.301, 2.26, 12.888], [0.117, 5.602, 13.946], [8.372, 5.373, 15.885], [1.825, 3.253, 14.326], [4.602, 5.88, 16.219], [10.077, 7.737, 12.44], [8.562, 10.499, 14.341]]}, "structure_after_r2SCAN": {"cell_angstrom": [10.5, 10.5, 31.0], "elements": "O O O O O O O O O O Si O O Si O Si O Si Si Si O O Si O Si Si O O O O O O O O O Si Si Si Si O O O O Si Si Si Si O O O O O O Si O Si Si Si O Si Si O O O Si O O O O O O O O O Hf O O Hf O O O O Hf Hf O Hf Hf O O O O O O O Hf Hf Hf O O O Hf O O O O Hf O O O O O Hf Hf O O O O Hf O O O Hf Hf O O Hf Hf O O O Hf O Hf O O Hf Hf O Hf O Hf O O O Ce O O Al Ce O Al Al Ce Ce O O O Al Al O O O O Ce O Ce O Al O O O O O O O O O", "tags": "111111010110011001101100110001111110100000001100101011010100010101000000212212122222111121121111122112211112221212222211212122112222211111212211111111111111111111111111111111111", "positions_angstrom": [[3.692, 1.972, 13.66], [3.716, 6.626, 13.433], [9.488, 9.931, 11.04], [1.35, 0.426, 10.18], [6.382, 5.916, 13.936], [3.807, 3.037, 16.002], [4.453, 9.65, 7.054], [2.658, 8.966, 15.989], [8.537, 1.467, 6.605], [8.386, 7.392, 10.425], [3.229, 5.854, 12.114], [7.376, 3.233, 5.292], [0.946, 4.693, 7.294], [3.98, 2.726, 12.22], [5.928, 0.013, 10.84], [6.876, 3.673, 9.216], [5.668, 2.308, 6.817], [5.994, 9.236, 11.858], [1.553, 2.012, 10.549], [7.638, 4.477, 6.333], [7.489, 4.775, 10.24], [6.992, 2.114, 9.658], [7.037, 1.801, 6.077], [3.736, 7.984, 9.113], [2.749, 2.395, 14.941], [10.427, 10.286, 9.779], [4.227, 7.091, 6.706], [0.634, 2.072, 6.885], [2.06, 8.692, 7.187], [1.473, 8.218, 20.707], [5.544, 2.516, 12.068], [3.996, 5.97, 10.696], [9.792, 3.397, 15.036], [0.523, 2.322, 11.753], [1.648, 6.12, 11.838], [10.15, 5.696, 7.318], [8.87, 8.497, 11.526], [1.544, 3.213, 7.623], [5.978, 0.838, 9.464], [6.539, 0.26, 5.7], [0.088, 8.867, 9.02], [5.784, 6.479, 8.683], [7.687, 3.846, 7.831], [4.573, 2.698, 7.943], [0.029, 10.631, 18.863], [4.822, 7.074, 9.876], [0.469, 8.68, 7.438], [9.09, 5.178, 6.192], [5.554, 7.939, 11.01], [5.279, 3.87, 8.858], [6.368, 3.408, 14.665], [10.352, 9.984, 6.662], [3.592, 4.289, 12.499], [8.376, 9.488, 15.437], [9.738, 0.863, 8.792], [0.163, 6.281, 12.434], [5.798, 6.813, 7.075], [8.74, 5.819, 10.212], [4.536, 1.378, 8.899], [9.944, 0.983, 7.192], [3.575, 8.362, 7.524], [9.772, 8.666, 15.375], [6.461, 5.6, 6.246], [7.543, 8.955, 12.294], [6.073, 9.755, 6.917], [3.072, 2.135, 11.068], [9.519, 5.755, 8.811], [6.605, 8.215, 6.765], [3.15, 3.108, 7.282], [6.627, 10.364, 8.333], [1.504, 2.949, 9.211], [10.481, 7.232, 6.92], [4.593, 1.928, 23.99], [6.641, 8.836, 21.232], [1.091, 8.649, 25.379], [1.088, 9.903, 23.796], [3.245, 1.013, 17.7], [6.339, 6.065, 24.279], [10.446, 7.09, 18.317], [1.093, 7.178, 23.992], [6.339, 4.69, 25.749], [8.087, 9.905, 23.796], [9.84, 6.066, 24.279], [4.592, 3.398, 25.381], [9.893, 0.678, 22.167], [2.771, 2.095, 19.635], [7.848, 5.412, 17.917], [4.28, 8.198, 20.752], [8.09, 7.18, 23.989], [9.681, 8.562, 21.975], [1.337, 3.402, 18.814], [1.093, 4.652, 23.799], [7.851, 0.738, 20.071], [7.098, 3.644, 20.412], [4.669, 5.277, 18.194], [1.104, 4.385, 21.771], [0.924, 9.93, 21.683], [2.842, 2.25, 25.807], [2.84, 4.691, 25.758], [2.404, 3.005, 21.323], [8.196, 4.772, 21.623], [9.836, 2.251, 25.806], [2.842, 7.501, 25.807], [6.594, 5.96, 22.115], [9.894, 5.872, 22.14], [6.135, 7.04, 20.517], [0.942, 5.681, 20.15], [6.34, 9.941, 25.754], [8.091, 1.933, 23.981], [4.59, 7.18, 23.988], [1.289, 0.585, 19.89], [9.838, 0.815, 24.28], [2.858, 6.742, 20.424], [6.339, 7.499, 25.806], [9.84, 7.501, 25.805], [4.596, 9.904, 23.794], [4.587, 4.653, 23.798], [2.84, 0.815, 24.279], [5.375, 9.168, 17.158], [9.873, 3.503, 20.962], [1.089, 1.928, 23.996], [4.678, 9.977, 21.673], [4.592, 8.649, 25.379], [6.062, 1.422, 18.182], [2.841, 9.942, 25.748], [8.09, 3.399, 25.375], [6.336, 1.846, 20.174], [9.588, 4.463, 18.361], [8.09, 4.657, 23.793], [6.345, 2.248, 25.804], [8.089, 8.65, 25.38], [9.839, 4.693, 25.75], [6.343, 0.813, 24.278], [2.58, 5.84, 22.136], [2.8, 10.587, 22.155], [10.084, 7.314, 20.459], [8.243, 10.051, 21.609], [6.332, 0.754, 22.12], [1.09, 3.401, 25.383], [9.78, 9.488, 19.751], [2.841, 6.063, 24.284], [9.835, 9.942, 25.752], [0.787, 9.962, 17.558], [4.618, 5.693, 20.158], [10.042, 1.741, 13.638], [6.328, 4.296, 17.396], [8.244, 6.285, 20.084], [10.106, 3.031, 19.239], [4.715, 4.904, 14.683], [5.238, 9.692, 13.2], [6.453, 10.566, 17.163], [0.966, 5.183, 18.353], [0.778, 7.752, 16.558], [8.087, 4.749, 14.254], [1.031, 5.434, 16.544], [4.445, 0.973, 20.324], [8.102, 10.144, 16.886], [4.648, 2.083, 17.294], [2.226, 10.542, 16.688], [6.274, 6.644, 18.492], [2.698, 6.04, 18.444], [5.589, 0.929, 15.776], [1.802, 1.156, 15.342], [6.371, 1.395, 13.805], [9.625, 5.391, 11.524], [4.928, 8.412, 15.356], [7.05, 8.635, 15.052], [0.597, 4.568, 15.144], [9.816, 1.505, 18.492], [4.205, 3.27, 18.655], [8.308, 2.576, 13.058], [0.043, 5.762, 13.95], [8.406, 5.774, 16.066], [1.866, 3.632, 14.433], [4.476, 6.243, 16.267], [10.071, 7.8, 12.376], [8.487, 10.778, 14.364]]}, "run_times": ["melt and quench of 2 cells with the learned potential PET-MAD, 64 runs (177 atoms): 2,208 to 4,843 s each on 4 vCPUs (AMD EPYC, Intel Xeon).", "r²SCAN relaxation, 127 runs (177 atoms): 506 to 12,526 s each on 16 vCPUs (AMD EPYC, Intel Xeon).", "HSE06 single point, 4 runs (177 atoms): 598 to 713 s each on 16 vCPUs (AMD EPYC).", "r²SCAN relaxation, with no result as it passed its time limit: 21,604 s on 16 vCPUs (AMD EPYC)."]}